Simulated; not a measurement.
{"formula": "Mo3Fe8Ru", "space_group": "P3m1", "property": "magnetic moments under pressure", "method": {"name": "r²SCAN, from cells of slightly less and more volume with the shape and atoms relaxed, at 0 K", "program": "dft", "known_error": "In our tests of r²SCAN on three strongly magnetic metals, the net moment's fall with pressure was within 12% of the measured one in two of them, but three times too small in YFe₂, and in 29 crystals whose d ln m/d ln V was 1 or more, another meta-GGA found no magnetic order in half, and typically differed by a factor of two in the rest."}, "notes": ["The remaining notes are on the crystal's structure and ground state.", "r²SCAN puts the magnetic metals Cr, Fe and Co too low in energy beside many of their compounds, so one that has been made can seem unstable, most of all where that element is among its competing phases.", "r²SCAN can give a metal moments that are too large, or that the real one lacks, and can choose the wrong order."], "caution": "The crystal's structure or ground state is in some doubt; see the notes after the results.", "values": {"log_moment_slope_with_log_volume": 1.09, "hydrostatic_bulk_modulus_GPa": 191}, "structure": {"cell": {"a": 4.796, "c": 7.771}, "sites": [["Mo", "1a", 0, 0, 0], ["Mo", "1a", 0, 0, 0.3731], ["Mo", "1b", "1/3", "2/3", 0.4987], ["Fe", "1c", "2/3", "1/3", 0.4358], ["Fe", "1c", "2/3", "1/3", 0.9362], ["Fe", "3d", 0.4968, 0.5032, 0.1846], ["Fe", "3d", 0.8363, 0.1637, 0.6883], ["Ru", "1b", "1/3", "2/3", 0.8774]], "relaxed_in": "r²SCAN", "starting_structure": "a calculated one from the Alexandria database"}, "ground_state": {"method": "r²SCAN", "program": "dft", "energy_above_hull_meV_per_atom": 155, "magnetic_order": "ferromagnetic"}, "notes_on_the_results": {"notes": ["With 2% less and more volume (steps of 0.02 in ln V), and the shape and atoms relaxed, in the same magnetic order, the pressure changes by +3.99 and −3.64 GPa, which is a bulk modulus of 191 GPa. Each 1% of volume changes a by 0.33% and c by 0.33%.", "The integral of the spin density's size, which is 2.11 μB per atom, changes by −2.23% when squeezed and by +2.14% when stretched, so d ln m/d ln V is 1.09. The net moment changes by −0.473 and +0.484 μB per formula unit.", "The remaining notes are on the crystal's structure and ground state.", "The ground state leaves out spin–orbit coupling, which is strong on Ru, and can change or remove the moments, and with them the order and any gap."]}, "run_times": {"this_property": ["r²SCAN relaxation in a fixed cell, 5 runs (12 atoms, 756 k-points, spin-polarised): from 69 s (3 steps) to 93 s (2 steps) on 16 vCPUs (Intel Xeon), summing to 7.0 min."]}}